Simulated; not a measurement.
{"formula": "CsMoBr6", "space_group": "C2/c", "property": "band gap and magnetic moments under pressure", "method": {"name": "r²SCAN+U+rVV10 (U = 2.7 eV on Mo), from cells of slightly less and more volume with the shape and atoms relaxed, at 0 K", "program": "dft", "known_error": "In our tests of r²SCAN on nine mostly stiff crystals without moments, the gap's dE/d ln V was on average 1.0 eV from the measured one and its dE/dP 7 meV per GPa, though a soft crystal's error per GPa can be many times that, and those tests say nothing of a magnet's slopes."}, "notes": ["The remaining notes are on the crystal's structure and ground state.", "r²SCAN+U+rVV10 can choose the wrong magnetic order, or give one to a crystal that really has none."], "caution": "The crystal's structure or ground state is in some doubt; see the notes after the results.", "structure": {"cell": {"a": 12.406, "b": 6.51, "c": 12.789, "beta": 101.36}, "sites": [["Cs", "4e", 0, 0.0946, 0.25], ["Mo", "4c", 0.25, 0.25, 0], ["Br", "8f", 0.0756, 0.4008, 0.897], ["Br", "8f", 0.1477, 0.0675, 0.536], ["Br", "8f", 0.2124, 0.4155, 0.1674]], "relaxed_in": "r²SCAN+U+rVV10 (U = 2.7 eV on Mo)", "starting_structure": "a calculated one from the Alexandria database"}, "values": {"gap_slope_with_pressure_meV_per_GPa": -147, "gap_slope_with_log_volume_eV": 2.27, "least_direct_gap_slope_with_log_volume_eV": 2.04, "log_moment_slope_with_log_volume": -1.09, "hydrostatic_bulk_modulus_GPa": 15.4}, "ground_state": {"method": "r²SCAN+U+rVV10", "program": "dft", "energy_above_hull_meV_per_atom": 88, "band_gap_eV": 0.26, "magnetic_order": "ferromagnetic", "kind_of_order_is_decided_in_this_method": false}, "notes_on_the_results": {"notes": ["With 1% less and more volume (steps of 0.01 in ln V), and the shape and atoms relaxed, in the same magnetic order, the pressure changes by +0.16 and −0.15 GPa, which is a bulk modulus of 15.4 GPa. Each 1% of volume changes a by 0.29%, b by 0.37% and c by 0.34%, and the angles too.", "The r²SCAN+U+rVV10 gap changes by −22 meV when squeezed and by +23 meV when stretched, so dE/d ln V is 2.27 eV and dE/dP is −147.2 meV per GPa.", "The least direct gap changes by −20 meV when squeezed and by +21 meV when stretched, so its dE/d ln V is 2.04 eV and its dE/dP is −132.2 meV per GPa.", "The integral of the spin density's size, which is 0.25 μB per atom, changes by +1.09% when squeezed and by −1.08% when stretched, so d ln m/d ln V is −1.09. The net moment doesn't change.", "The remaining notes are on the crystal's structure and ground state.", "The magnetic order is undecided, since the lowest states are too close to rank with confidence.", "The gap depends on the order: in r²SCAN+U+rVV10 and on the same k-points, another state, with opposed spins and no net moment, has a gap that is 0.12 eV wider.", "The gap in r²SCAN+U+rVV10 may be too narrow, but a U on Mo or W can also open a gap in a crystal that is really a metal."]}, "run_times": {"this_property": ["r²SCAN+U+rVV10 relaxation in a fixed cell, 9 runs (16 atoms, 72 k-points, spin-polarised): from 29 s (1 step) to 60 s (4 steps) on 16 vCPUs (Intel Xeon), summing to 6.7 min.", "r²SCAN+U+rVV10 single point with band energies, 3 runs (16 atoms, 72 k-points, spin-polarised): from 37 s to 48 s (both of those: bands at 78 k-points) on 16 vCPUs (Intel Xeon), summing to 2.1 min.", "Together these used 2.4 vCPU-hours."]}}